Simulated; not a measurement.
{"formula": "ScF3", "space_group": "Pm-3m", "property": "the elastic constants, and the bulk, shear and Young's moduli", "method": {"name": "small strains, starting from the crystal as relaxed in MS2", "program": "VASP 6.6.1", "run_in": "MS2", "as_run": ["VASP strained the relaxed crystal, in MS2."], "in_general": "The cell is strained slightly along each independent direction, its atoms are relaxed, and the elastic constants are read from the stresses, in the ground state's own method and magnetic order. The moduli are Hill's means for a dense polycrystal at 0 K. They say how a perfect crystal gives at first, and nothing of when it yields or breaks. Our DFT code, VASP or ABINIT gives the forces and stresses, and our own scripts fit the constants to them. Outside our DFT code they also relax the atoms, and they correct VASP's stress for its cutoff."}, "notes": ["VASP strained the relaxed crystal, in MS2."], "caution": "Some of these results are doubtful; see the notes after them.", "structure": {"cell": {"a": 4.034}, "sites": [["Sc", "1a", 0, 0, 0], ["F", "3d", 0.5, 0, 0]], "relaxed_in": "MS2", "starting_structure": "a measured one from the Crystallography Open Database"}, "values": {"bulk_modulus_in_GPa": 96, "shear_modulus_in_GPa": 43, "Young's_modulus_in_GPa": 112}, "notes_on_the_results": {"notes": ["Elastic constants in GPa (atoms relaxed under strains of about 1%): C₁₁ = 252, C₁₂ = 18.3, C₄₄ = 18.4.", "A polycrystal, by Hill's mean: bulk modulus 96.2 GPa, shear modulus 42.8 GPa, Young's modulus 112 GPa, Poisson's ratio 0.31. The crystal is so anisotropic that the mean is only a rough guide, since Reuss's and Voigt's bounds put the shear modulus between 27.8 and 57.8 GPa."]}, "run_times": {"this_calculation": ["The learned potential PET-OMat, finite-difference Hessian to precondition DFT's relaxation, 2 runs (4 atoms): 1 s each on 4 vCPUs (Intel Xeon).", "VASP, MS2 relaxation in a fixed cell for the elastic constants, 2 runs (4 atoms, 7×7×7 k-mesh, 1 step): 60 to 96 s each on 4 vCPUs (AMD EPYC).", "Together these used 11 vCPU-minutes."]}}